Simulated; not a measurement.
{"formula": "YCuGe", "space_group": "P6_3/mmc", "property": "optical response and colour of a metal", "method": {"name": "r²SCAN", "program": "dft", "known_error": "In our tests on 21 metals, its reflectance near 633 nm missed the measured one by 4 percentage points in the median, but by 19 to 28 in copper, TiN and AuAl₂, and in an earlier test by 38 in VN."}, "notes": ["The spectrum is that of independent particles, without local fields or spin–orbit coupling. The free electrons' damping isn't calculated, but taken as 0.1 eV. The transitions between bands are smeared by 0.1 eV, and their lifetimes, which would smooth peaks and dips, are left out.", "A reflectance is a flat surface's at normal incidence, and the colour is that of its mirror reflection in daylight. They and ε are means over polarisations. The film is free-standing and has that mean ε, and the sunlight is AM1.5G. The sphere is far smaller than the wavelength, and a value for a range is a mean over photon energy.", "r²SCAN puts the filled d bands of Cu too high, so any transitions from them begin too low, in a true metal by some tenths of an eV.", "The lowest plasmon is taken as the first energy at which ε₁ rises through zero with an ε₂ under 2, or under 5 if that zero is sharp. The strongest peak of energy loss can lie far higher. Over 8 eV ε₁ often grazes zero, so the plasmon can be many eV wide, and another zero could have counted. Its energy hasn't been tested against measurement."], "caution": "The crystal's structure or ground state is in some doubt; see the notes after the results.", "structure": {"cell": {"a": 4.181, "c": 7.581}, "sites": [["Y", "2a", 0, 0, 0], ["Cu", "2c", "1/3", "2/3", 0.25], ["Ge", "2d", "1/3", "2/3", 0.75]], "relaxed_in": "r²SCAN", "starting_structure": "a calculated one from the Open Quantum Materials Database"}, "values": {"unscreened_plasma_energy_of_free_electrons_eV": 2.65, "least_unscreened_plasma_energy_over_polarisations_eV": 1.8, "polarisation_of_plasmon_and_onset": "across c", "lowest_plasmon_eV": 14.72, "interband_onset_eV": null, "reflectance_percent": {"450 nm": 36, "550 nm": 49, "633 nm": 60, "650 nm": 61}, "permittivity_at_633_nm": {"ε1": -7.1, "ε2": 18}, "interband_ε2": {"0.5 eV": 7.1, "0.75 eV": 5.8, "1 eV": 43, "1.25 eV": 43, "1.5 eV": 23, "2 eV": 16, "3 eV": 8.6, "5 eV": 9.6}, "plasmonic_quality_−ε1/ε2_at_633_nm": 0.4, "colour_CIELAB": {"L*": 76, "a*": 6, "b*": 16, "C*": 16}, "sunlight_absorbed_by_an_opaque_piece_percent": 47, "daylight_through_a_10_nm_film_percent": 36, "width_of_hyperbolic_range_eV": 0.2, "absorption_of_a_small_sphere_in_water_um2_per_um3": {"400 to 700 nm": 20, "700 to 1350 nm": 3.9}, "mean_interband_ε2_from_800_to_2500_nm": 26}, "ground_state": {"method": "r²SCAN", "program": "dft", "energy_above_hull_meV_per_atom": 0, "magnetic_order": "none"}, "notes_on_the_results": {"notes": ["The free electrons' plasma energy is 2.65 eV (3.0 across c and 1.8 along c). The plasmon is given for light polarised across c, where the crystal conducts best. That polarisation's ε₁ first rises through zero at 0.60 eV, but with an ε₂ of 7.1 that is too damped to count as a plasmon. The lowest zero that is sharp, or has little loss, is the plasmon at 14.72 eV.", "Up to 8 eV, the mean ε₂ of the transitions between bands has local peaks of 59 at 1.1 eV and 11 at 3.7 eV. For light polarised across c, the ε₂ of the transitions between bands is already over 1 at 0.3 eV, the lowest energy that is looked at, so no onset is given. A clear window, in which it stays under 1 just above the plasmon, is looked for only where the plasmon lies under 5 eV.", "At 633 nm, depending on the polarisation, it reflects 63% across c and 55% along c, a contrast of 8 points.", "Between 0.5 and 5 eV, a small sphere of it in water absorbs with its most prominent peak at 2.42 eV, where its cross-section for each volume is 26 μm² per μm³ and ε is −0.44 + 8.9i. By 5 eV that cross-section has risen further, to 49. The sphere's plasmon needs ε₁ near −3.5 and a small ε₂.", "From 0.32 eV to 0.52 eV the crystal is hyperbolic: ε₁ is negative for one polarisation and positive for another, and in both larger in size than ε₂. The loss matters least at 0.44 eV, where ε is −27 + 18i across c and 30 + 15i along c. Its lower end is set by the positive ε₁, and just beyond it ε is 14 + 17i along c. Its upper end is set by the negative ε₁, and just beyond it ε is −9.4 + 9.7i across c.", "The remaining notes are on the crystal's structure and ground state.", "Learned potentials relaxed some other structures of this formula and put them higher, and DFT didn't calculate them, so one may still be lower."]}, "run_times": {"this_property": ["r²SCAN single point with independent-particle optics (6 atoms, 726 k-points, 90 bands, k·p interpolation between the k-points): 59 s on 4 vCPUs (AMD EPYC)."]}}